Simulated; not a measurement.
{"formula": "MgRhF6", "space_group": "R-3", "property": "effective masses", "method": {"name": "r²SCAN without spin–orbit coupling or phonons, as the bare bands' conductivity masses, averaged over each edge's carriers at 300 K", "program": "The DFT code and BoltzTraP2 26.3.1"}, "notes": ["A carrier's mass is the harmonic mean over directions.", "The distance to the next band is the least at one k-point, among the states within 0.1 eV of the edge.", "A density-of-states mass is that of one band with both spins which would hold as many carriers.", "The moments are held in their order, which a real crystal may have lost at 300 K. Another order, even of nearly the same energy, can halve or double a heavy mass.", "Coordinates of k are in the reciprocal axes of the conventional cell.", "The remaining notes are on the crystal's structure and ground state.", "r²SCAN can choose the wrong magnetic order, or give one to a crystal that really has none."], "caution": "Some of these results are doubtful; see the notes after them.", "values": {"electron_mass_mₑ": 7.8, "electron_masses_by_direction_mₑ": {"in the ab plane": 9.1, "along c": 6.0}, "electron_density_of_states_mass_mₑ": 4.0, "effective_density_of_conduction_states_at_300_K_per_cm3": 2e+20, "conduction_bottom_at": "Γ", "distance_to_the_next_conduction_band_of_its_spin_eV": 2.61, "distance_to_the_conduction_bottom_of_the_other_spin_eV": 2.26, "hole_mass_mₑ": 11, "hole_masses_by_direction_mₑ": {"in the ab plane": 10, "along c": 14}, "hole_density_of_states_mass_mₑ": 16, "effective_density_of_valence_states_at_300_K_per_cm3": 1.6e+21, "valence_top_at": "near k = (0.37, 0, 1.19)", "distance_to_the_next_valence_band_of_its_spin_eV": 0.0, "distance_to_the_valence_top_of_the_other_spin_eV": 0.35}, "structure": {"cell": {"a": 4.996, "c": 13.551}, "sites": [["Mg", "3a", 0, 0, 0], ["Rh", "3b", 0, 0, 0.5], ["F", "18f", 0.0089, 0.3707, 0.2491]], "relaxed_in": "r²SCAN", "starting_structure": "a calculated one from the Materials Project"}, "ground_state": {"method": "r²SCAN", "program": "dft", "energy_above_hull_meV_per_atom": 0, "magnetic_order": "ferromagnetic", "kind_of_order_is_decided_in_this_method": false}, "notes_on_the_results": {"notes": ["The gap of these bands, 0.33 eV, is well under HSE06's, 2.19, so their edges may be other states than the real ones, or have other shapes.", "The remaining notes are on the crystal's structure and ground state.", "The magnetic order is undecided, since the lowest states are too close to rank with confidence.", "The gap depends on the order: in r²SCAN and on the same k-points, another state, with opposed spins and no net moment, has a gap that is 0.11 eV wider.", "Without a U, the gap in r²SCAN of a compound with moments on an open d shell can be several times too narrow.", "The ground state leaves out spin–orbit coupling, which is strong on Rh, and can change or remove the moments, and with them the order and any gap."], "on_the_method": {"known_error": "We have no test on magnets or on bands as narrow as its electrons' and holes', whose masses depend strongly on the functional, and whose real carriers often hop as small polarons."}}, "run_times": {"this_property": ["r²SCAN single point with band energies, 4 runs (8 atoms, 8×8×8 k-mesh, spin-polarised): from 8 s (bands at 112 k-points) to 26 s (bands at 320 k-points) on 16 vCPUs (AMD EPYC), summing to 58 s.", "r²SCAN single point with band energies (8 atoms, 8×8×8 k-mesh, bands at 1 k-point, spin-polarised): 30 s on 4 vCPUs (Intel Xeon).", "BoltzTraP2, band interpolation and Boltzmann transport (8 atoms, 5 bands, 361 irreducible k-points): 8 s on 4 vCPUs (Intel Xeon).", "Together these used 18 vCPU-minutes."]}}